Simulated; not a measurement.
{"formula": "Ni3N", "space_group": "P6_322", "property": "optical response and colour of a metal", "method": {"name": "r²SCAN", "program": "dft", "known_error": "In our tests on 21 metals, its reflectance near 633 nm missed the measured one by 4 percentage points in the median, but by 19 to 28 in copper, TiN and AuAl₂, and in an earlier test by 38 in VN."}, "notes": ["The spectrum is that of independent particles, without local fields or spin–orbit coupling. The free electrons' damping isn't calculated, but taken as 0.1 eV. The transitions between bands are smeared by 0.1 eV, and their lifetimes, which would smooth peaks and dips, are left out.", "A reflectance is a flat surface's at normal incidence, and the colour is that of its mirror reflection in daylight. They and ε are means over polarisations. The film is free-standing and has that mean ε, and the sunlight is AM1.5G. The sphere is far smaller than the wavelength, and a value for a range is a mean over photon energy. The dip is the lowest clear local minimum from 390 to 750 nm, and its place is only rough.", "The lowest plasmon is taken as the first energy at which ε₁ rises through zero with an ε₂ under 2, or under 5 if that zero is sharp. The strongest peak of energy loss can lie far higher. Over 8 eV ε₁ often grazes zero, so the plasmon can be many eV wide, and another zero could have counted. Its energy hasn't been tested against measurement."], "values": {"unscreened_plasma_energy_of_free_electrons_eV": 3.03, "least_unscreened_plasma_energy_over_polarisations_eV": 2.56, "polarisation_of_plasmon_and_onset": "along c", "lowest_plasmon_eV": 14.43, "interband_onset_eV": null, "reflectance_percent": {"450 nm": 48, "550 nm": 53, "633 nm": 56, "650 nm": 57}, "permittivity_at_633_nm": {"ε1": -1.1, "ε2": 22}, "dip_in_reflectance": {"wavelength_nm": 440, "reflectance_percent": 46}, "interband_ε2": {"0.5 eV": 59, "0.75 eV": 40, "1 eV": 30, "1.25 eV": 33, "1.5 eV": 25, "2 eV": 21, "3 eV": 15, "5 eV": 7.3}, "plasmonic_quality_−ε1/ε2_at_633_nm": 0.05, "colour_CIELAB": {"L*": 78, "a*": -1, "b*": 5, "C*": 5}, "sunlight_absorbed_by_an_opaque_piece_percent": 44, "daylight_through_a_10_nm_film_percent": 23, "width_of_hyperbolic_range_eV": 0.0, "absorption_of_a_small_sphere_in_water_um2_per_um3": {"400 to 700 nm": 15, "700 to 1350 nm": 5.0}, "mean_interband_ε2_from_800_to_2500_nm": 35}, "structure": {"cell": {"a": 4.573, "c": 4.238}, "sites": [["Ni", "6g", 0.329, 0, 0], ["N", "2c", "1/3", "2/3", 0.25]], "relaxed_in": "r²SCAN", "starting_structure": "a calculated one from the Materials Project"}, "ground_state": {"method": "r²SCAN", "program": "dft", "energy_above_hull_meV_per_atom": 31, "magnetic_order": "none"}, "notes_on_the_results": {"notes": ["The free electrons' plasma energy is 3.03 eV (2.6 across c and 3.8 along c). The plasmon is given for light polarised along c, where the crystal conducts best. That polarisation's ε₁ first rises through zero at 1.04 eV, but with an ε₂ of 23 that is too damped to count as a plasmon. The lowest zero that is sharp, or has little loss, is the plasmon at 14.43 eV. By axis, the lowest plasmons are: 6.48 eV (a zero at 0.26 eV is too damped) across c and none under 8 eV (a zero at 1.04 eV is too damped) along c.", "Up to 8 eV, the mean ε₂ of the transitions between bands has a local peak of 11 at 4.4 eV. For light polarised along c, the ε₂ of the transitions between bands is already over 1 at 0.3 eV, the lowest energy that is looked at, so no onset is given. A clear window, in which it stays under 1 just above the plasmon, is looked for only where the plasmon lies under 5 eV.", "At 633 nm, by axis, ε is −1.7 + 23i across c and 0.13 + 21i along c. Depending on the polarisation, it reflects 57% across c and 54% along c, a contrast of 3 points.", "Between 0.5 and 5 eV, a small sphere of it in water absorbs with its most prominent peak at 3.44 eV, where its cross-section for each volume is 36 μm² per μm³ and ε is −0.84 + 8.1i for the polarisation that absorbs most. By 5 eV that cross-section has risen further, to 74. The sphere's plasmon needs ε₁ near −3.5 and a small ε₂.", "From 2.17 eV to 3.23 eV, ε₁ is negative for one polarisation and positive for another, and that is the widest of several such stretches. But to count as hyperbolic it has to be larger in size than ε₂ in both, and no such range is 0.05 eV wide. Within that stretch it comes nearest at 3.08 eV, where ε is −3.0 + 13i across c and 4.1 + 18i along c."]}, "run_times": {"this_property": ["r²SCAN single point with independent-particle optics (8 atoms, 10×10×10 k-mesh, 57 empty bands): 18 min on 4 vCPUs (AMD EPYC)."]}}